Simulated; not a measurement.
{"formula": "C5H3CdN5O2", "space_group": "P2_1/c", "property": "effective masses", "method": {"name": "r²SCAN+rVV10 without spin–orbit coupling or phonons, as the bare bands' conductivity masses, averaged over each edge's carriers at 300 K", "program": "The DFT code and BoltzTraP2 26.3.1"}, "notes": ["The layers lie in the bc plane.", "A carrier's mass is the harmonic mean over directions.", "The distance to the next band is the least at one k-point, among the states within 0.1 eV of the edge.", "A density-of-states mass gives the effective density of states at 300 K, and can lie under the conductivity mass where a band isn't parabolic.", "Coordinates of k are in the reciprocal axes of the conventional cell.", "The remaining notes are on the crystal's structure and ground state.", "r²SCAN makes azides too stable beside N₂. So an azide can seem stable though the real one would release energy by giving off N₂.", "The gap in r²SCAN+rVV10 is typically 20 to 30% too narrow, by our tests."], "caution": "Some of these results are doubtful; see the notes after them.", "values": {"electron_mass_mₑ": 9.4, "electron_masses_by_direction_mₑ": {"at 7° from [10−1]": 5.7, "along b": 11, "at 20° from the normal to the ab plane": 18}, "electron_mass_within_layers_mₑ": 12, "electron_density_of_states_mass_mₑ": 8.5, "effective_density_of_conduction_states_at_300_K_per_cm3": 6.3e+20, "conduction_bottom_at": "near k = (0.22, 0, 0.22)", "distance_to_the_next_conduction_band_eV": 0.0, "hole_mass_mₑ": 7.4, "hole_masses_by_direction_mₑ": {"along c": 3.8, "along b": 8.9, "normal to the bc plane": 36}, "hole_mass_within_layers_mₑ": 5.3, "hole_density_of_states_mass_mₑ": 6.6, "effective_density_of_valence_states_at_300_K_per_cm3": 4.2e+20, "valence_top_at": "Γ", "distance_to_the_next_valence_band_eV": 0.0}, "structure": {"cell": {"a": 11.519, "b": 10.016, "c": 6.467, "beta": 99.39}, "sites": [["Cd", "4e", 0.0823, 0.1348, 0.1465], ["C", "4e", 0.1104, 0.6676, 0.7584], ["C", "4e", 0.235, 0.6237, 0.7553], ["C", "4e", 0.3302, 0.7091, 0.815], ["C", "4e", 0.3612, 0.0408, 0.1885], ["C", "4e", 0.4555, 0.5448, 0.7515], ["O", "4e", 0.0279, 0.5855, 0.6955], ["O", "4e", 0.097, 0.7166, 0.322], ["N", "4e", 0.1589, 0.194, 0.4897], ["N", "4e", 0.2079, 0.1083, 0.6017], ["N", "4e", 0.2514, 0, 0.19], ["N", "4e", 0.2556, 0.0256, 0.7053], ["N", "4e", 0.4406, 0.6699, 0.8135], ["H", "4e", 0.3149, 0.6891, 0.3602], ["H", "4e", 0.3744, 0.1419, 0.1368], ["H", "4e", 0.4547, 0.0118, 0.7481]], "relaxed_in": "r²SCAN+rVV10", "starting_structure": "a measured one from the Crystallography Open Database"}, "ground_state": {"method": "r²SCAN+rVV10", "program": "dft", "energy_above_hull_meV_per_atom": 284, "magnetic_order": "none"}, "notes_on_the_results": {"on_the_method": {"known_error": "We have no test on bands as narrow as its electrons' and holes', whose masses depend strongly on the functional, and whose real carriers often hop as small polarons."}}, "run_times": {"this_property": ["r²SCAN+rVV10 single point with band energies, 6 runs (64 atoms, 16 k-points): from 10 s (bands at 1 k-point) to 2.0 min (bands at 320 k-points) on 16 vCPUs (AMD EPYC), summing to 5.9 min.", "BoltzTraP2, band interpolation and Boltzmann transport (64 atoms, 12 bands, 373 irreducible k-points): 5 s on 4 vCPUs (AMD EPYC).", "Together these used 95 vCPU-minutes."]}}